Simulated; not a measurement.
{"formula": "Bi5FeTi3O15", "space_group": "P2_1", "property": "relaxed structure and formation energy", "method": {"name": "r²SCAN+U (U = 2.5 eV on Fe and 1.4 eV on Ti)", "program": "dft", "known_error": "On oxides and halides with a U in our tests, it missed measured formation enthalpies by 0.03 eV per atom and volumes by 1% on average. Its competing phases and elements may have used any of our builds. Put on one zero, their energies agreed within 0.13 meV per atom in nine of ten, but about one magnetic run in fifty ended in another state."}, "notes": ["The values with spin–orbit coupling rest on a further run, with no atom moved and the spins started along c. All the others leave it out. In our tests on four compounds of Pb, formation energies lay 0.12 eV per atom below measured enthalpies on average without the coupling, and 0.03 below with it.", "The hull is built from a list of measured and predicted phases of these elements, in the same method. Most of those were relaxed by a learned potential and then loosely by DFT, which in a few left the potential's cell as it was.", "The energies of the metals with a U, and of O₂, F₂ and Cl₂, each have a shift that is fitted to measured formation enthalpies.", "A label such as Bi1 counts that element's sites, in the structure's order.", "The formation energy is relative to rhombohedral Bi, Fe's fitted energy, Ti's fitted energy and O₂'s fitted energy.", "Our list of phases has no other structure of this formula, so none was compared.", "The relaxed crystal is itself among the listed phases, one from the Materials Project.", "Its gap is called direct or indirect in the zone of the magnetic cell, which is twice as large as the crystal's primitive cell and folds its bands.", "In our tests on oxides, the gap in r²SCAN with a U missed measured ones by 0.5 eV on average, and was about as often too wide as too narrow.", "With spin–orbit coupling a gap in r²SCAN+U is usually too narrow, so it needn't be nearer the real one than the gap without.", "r²SCAN+U can choose the wrong magnetic order, or give one to a crystal that really has none."], "caution": "Some of these results are doubtful; see the notes after them.", "structure": {"cell": {"a": 5.46, "b": 5.503, "c": 20.693, "beta": 97.54}, "sites": [["Bi", "2a", 0.0056, -0.0262, 0.0615], ["Bi", "2a", 0.1534, 0.0052, 0.2952], ["Bi", "2a", 0.2602, 0.0148, 0.4968], ["Bi", "2a", 0.3553, 0, 0.7057], ["Bi", "2a", 0.4443, 0.9699, 0.9378], ["Fe", "2a", 0.2932, 0.5581, 0.5971], ["Ti", "2a", 0.0996, 0.5522, 0.1965], ["Ti", "2a", 0.1956, 0.5587, 0.403], ["Ti", "2a", 0.4004, 0.5496, 0.8023], ["O", "2a", 0.0024, 0.0602, 0.8878], ["O", "2a", 0.0072, 0.8793, 0.3934], ["O", "2a", 0.0973, 0.8793, 0.6082], ["O", "2a", 0.121, 0.8069, 0.7745], ["O", "2a", 0.1493, 0.3059, 0.7752], ["O", "2a", 0.1666, 0.6034, 0.4989], ["O", "2a", 0.22, 0.598, 0.3105], ["O", "2a", 0.2365, 0.7541, 0], ["O", "2a", 0.263, 0.2539, 0.0002], ["O", "2a", 0.3212, 0.8483, 0.2046], ["O", "2a", 0.3831, 0.5653, 0.8871], ["O", "2a", 0.3858, 0.3506, 0.2044], ["O", "2a", 0.4106, 0.5991, 0.6919], ["O", "2a", 0.4242, 0.3034, 0.4218], ["O", "2a", 0.4896, 0.7985, 0.4244]], "relaxed_in": "r²SCAN+U (U = 2.5 eV on Fe and 1.4 eV on Ti)", "before_relaxation": {"source": "a calculated one from the Materials Project", "space_group": "P2_1", "cell": {"a": 5.486, "b": 5.534, "c": 20.961, "beta": 97.52}, "sites": [["Bi", "2a", 0.005, 0, 0.0616], ["Bi", "2a", 0.153, 0.0122, 0.295], ["Bi", "2a", 0.2602, 0.0254, 0.497], ["Bi", "2a", 0.3571, 0.0072, 0.7063], ["Bi", "2a", 0.4439, 0.9981, 0.9382], ["Fe", "2a", 0.2941, 0.5672, 0.5964], ["Ti", "2a", 0.0978, 0.559, 0.1958], ["Ti", "2a", 0.1945, 0.5655, 0.4032], ["Ti", "2a", 0.401, 0.5557, 0.8033], ["O", "2a", 0.0027, 0.0675, 0.888], ["O", "2a", 0.0089, 0.8888, 0.3932], ["O", "2a", 0.1011, 0.888, 0.6084], ["O", "2a", 0.1191, 0.8101, 0.7748], ["O", "2a", 0.1551, 0.3089, 0.7758], ["O", "2a", 0.1636, 0.6098, 0.4989], ["O", "2a", 0.2245, 0.6035, 0.3111], ["O", "2a", 0.2435, 0.7705, 0.0013], ["O", "2a", 0.2577, 0.2705, 0.0013], ["O", "2a", 0.3181, 0.8572, 0.204], ["O", "2a", 0.3843, 0.57, 0.8874], ["O", "2a", 0.3852, 0.3596, 0.2037], ["O", "2a", 0.4176, 0.604, 0.6913], ["O", "2a", 0.4219, 0.3078, 0.4227], ["O", "2a", 0.4928, 0.8025, 0.4255]]}}, "values": {"formation_energy_eV_per_atom": -2.149, "energy_above_hull_meV_per_atom": 10, "band_gap_eV": 2.55, "gap_is_direct": false, "least_direct_gap_eV": 2.59, "density_g_per_cm3": 8.0, "volume_Å3_per_atom": 12.84, "magnetic_order": "antiferromagnetic", "kind_of_order_is_decided_in_this_method": true, "net_moment_μB_per_formula_unit": 0.0, "formation_energy_with_spin_orbit_eV_per_atom": -2.047, "band_gap_with_spin_orbit_eV": 2.41, "dimensions_of_bonding": 3, "is_polar": true, "nearest_neighbours_Å": {"Ti–O": 1.76, "Fe–O": 1.94, "Bi–O": 2.18}, "neighbours": {"Bi1, Bi2, Bi4 and Bi5": "6 O at 2.18 to 2.57 Å [more O from 3.06 Å]", "Bi3": "8 O at 2.32 to 2.68 Å [1 more O at 3.16 Å]", "Fe": "6 O at 1.94 to 2.12 Å [FeO₆ octahedron, angles 83 to 101°]", "Ti1": "6 O (5 at 1.76 to 2.09 and 1 at 2.38 Å) [TiO₆ octahedron, uneven bonds, angles 75 to 104°]", "Ti2": "6 O at 1.87 to 2.08 Å [TiO₆ octahedron, uneven bonds, angles 81 to 99°]", "Ti3": "6 O at 1.77 to 2.31 Å [TiO₆ octahedron, uneven bonds, angles 75 to 104°]", "O1 and O11": "1 Ti at 1.76 to 1.77 Å and 2 Bi at 2.46 to 2.55 Å", "O2, O3, O14 and O15": "1 Fe at 1.94 to 2.12 Å, 1 Ti at 1.87 to 2.08 Å (Fe–O–Ti 148 to 156°) and 2 Bi at 2.38 to 2.68 Å", "O4 and O5": "2 Ti at 1.95 to 2.11 Å and 2 Bi at 2.30 to 2.57 Å", "O6": "1 Ti at 2.03 Å, 1 Fe at 2.07 Å (Ti–O–Fe 152°) and 2 Bi at 2.32 and 2.39 Å", "O7": "2 Ti at 1.95 and 2.38 Å and 2 Bi at 2.29 and 2.45 Å", "O8 and O9": "4 Bi at 2.18 to 2.56 Å", "O10 and O12": "2 Ti at 1.90 to 2.04 Å (159 to 160° apart) and 1 Bi at 2.33 to 2.36 Å", "O13": "1 Fe at 2.00 Å, 2 Bi at 2.25 and 2.42 Å and 1 Ti at 2.31 Å"}, "shortest_distances_of_other_pairs_Å": {"Bi–Ti": 3.16, "Bi–Fe": 3.25, "Bi–Bi": 3.67, "Fe–Ti": 3.83, "Ti–Ti": 3.86}, "lowest_mixture_of_other_formulas": [{"formula": "Bi4Ti3O12", "space_group": "Aea2", "share_of_atoms": 0.767, "formation_energy_eV_per_atom": -2.321, "structure_is_from": "the Materials Project"}, {"formula": "Bi12TiO20", "space_group": "I23", "share_of_atoms": 0.129, "formation_energy_eV_per_atom": -1.561, "structure_is_from": "the Materials Project"}, {"formula": "Fe2O3", "space_group": "R-3c", "share_of_atoms": 0.104, "formation_energy_eV_per_atom": -1.703, "structure_is_from": "the Materials Project"}], "energy_above_that_mixture_meV_per_atom": 10}, "measured": ["Measured on Bi5Ti3FeO15 (Aurivillius, Cmc21): optical gap 3.3 eV (298 K, direct allowed transition, approximate, polycrystalline film, optical).", "Measured on Bi5Ti3FeO15 (Aurivillius, Cmc21): optical gap 3.3 eV (direct allowed transition, polycrystalline film, approximate)."], "notes_on_the_results": {"notes": ["DFT reaches this structure both by itself and after a learned potential has taken the relaxation's first steps. No distortion of lower symmetry was looked for, except any that an order of spins or orbitals brings, so the crystal may be unstable against one.", "Through its 6 to 8 O, each Bi shares faces with 0 to 1 Fe and 0 to 1 Ti, edges with 0 to 6 Bi, 0 to 2 Fe and 0 to 3 Ti, and corners with 2 to 5 Bi, 0 to 2 Fe and 1 to 3 Ti. Through its 6 O, Fe shares a face with 1 Bi, edges with 3 Bi, and corners with 3 Bi and 6 Ti. Through its 6 O, Ti1 shares a face with 1 Bi, edges with 2 Bi, and corners with 3 Bi and 5 Ti (Ti–O–Ti 146 to 160°). Through its 6 O, Ti2 shares a face with 1 Bi, edges with 3 Bi, and corners with 3 Bi, 5 Fe and 1 Ti (Ti–O–Ti 157°). Through its 6 O, Ti3 shares a face with 1 Bi, edges with 2 Bi, and corners with 3 Bi, 1 Fe and 4 Ti (Ti–O–Ti 146 to 160°).", "Occupations of the d shells' natural orbitals, out of 1 for each spin, with U = 2.5 eV on Fe and 1.4 eV on Ti: Fe, majority 1.00 × 3, 0.99 × 2 and minority 0.25, 0.24, 0.11, 0.10, 0.09; Ti1, 0.29, 0.27, 0.20, 0.19, 0.15 in both spins; Ti2, 0.29 × 2, 0.18, 0.17 × 2 in both spins; Ti3, 0.30, 0.27, 0.20, 0.19, 0.15 in both spins.", "Its band edges weren't searched for again with spin–orbit coupling, so its gap with that may be too wide."]}, "run_times": {"relaxation_and_ground_state": ["The learned potential PET-OMat, first guess at the structure, which DFT may not use (48 atoms): 14 s on 4 vCPUs (AMD EPYC).", "r²SCAN+U single point, 3 runs (48 atoms, spin-polarised): from 4 s (18 k-points) to 6 s (72 k-points) on one H100 GPU, summing to 14 s.", "r²SCAN+U single point, 13 runs (spin-polarised): from 41 s (48 atoms, 18 k-points, light settings) to 4.9 min (96 atoms, 6 k-points, light settings) on 4 vCPUs, summing to 27 min.", "r²SCAN+U single point, 3 runs (spin-polarised): from 19 s (48 atoms, 12 k-points, light settings) to 2.9 min (96 atoms, 36 k-points) on 16 vCPUs (AMD EPYC), summing to 4.2 min.", "r²SCAN+U relaxation, 2 runs (48 atoms, spin-polarised, 8 steps): 82 s (12 k-points) and 98 s (18 k-points) on 16 vCPUs.", "r²SCAN+U single point (48 atoms, 12 k-points, light settings): 78 s on 4 vCPUs (Intel Xeon Platinum 8488C).", "r²SCAN+U single point with band energies, 4 runs (96 atoms, spin-polarised): from 2.5 min (6 k-points, bands at 15 k-points) to 8.8 min (36 k-points, bands at 32 k-points) on 16 vCPUs, summing to 24 min.", "r²SCAN+U+SOC single point with band energies (96 atoms, 6 k-points, bands at 15 k-points): 36 min on 32 vCPUs (AMD EPYC).", "Together these used 29 vCPU-hours and 14 s of an H100."]}}